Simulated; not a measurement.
{"formula": "In2GaAlTe4", "space_group": "C2", "property": "infrared spectrum", "method": {"name": "r²SCAN+rVV10, from the harmonic vibrations at Γ and the Born charges, with the response to a field in r²SCAN", "program": "dft", "known_error": "In our tests of r²SCAN on 200 measured infrared and Raman lines of 41 crystals, half of the frequencies were within 1.6% and nine in ten within 7%, soft ones worst, but no intensity was compared with a measurement."}, "notes": ["By symmetry, the optical modes are 9A + 12B, seen in both Raman and infrared spectra.", "Only a few kinds of bond are examined in naming a mode's motion, so it may also stretch others.", "The lines are at their harmonic, transverse frequencies. Stability away from Γ wasn't calculated. Intensities are areas, averaged over directions and for a mole of the formula as it's written. A relative one has the largest as 100. Brackets give the direction of the field that is absorbed. Only the main shares of the kinetic energy are given.", "The values leave out spin–orbit coupling.", "The remaining notes are on the crystal's structure and ground state.", "Without spin–orbit coupling, a narrow gap in r²SCAN+rVV10 of a compound of Sb, Te, Hg or Tl can be too wide as well as too narrow."], "caution": "Some of these results are doubtful; see the notes after them.", "structure": {"cell": {"a": 8.89, "b": 10.439, "c": 7.126, "beta": 128.2}, "sites": [["In", "2a", 0, 0, 0], ["In", "2b", 0, 0.2508, 0.5], ["Ga", "2a", 0, 0.4194, 0], ["Al", "2b", 0, 0.6703, 0.5], ["Te", "4c", 0.2071, 0.5295, 0.429], ["Te", "4c", 0.2175, 0.7795, 0.9253]], "relaxed_in": "r²SCAN+rVV10", "starting_structure": "a calculated one from the Alexandria database"}, "values": {"infrared_active_lines": 21, "strongest_line_cm-1": 316, "its_intensity_km_per_mol": 621, "total_intensity_km_per_mol": 2235, "highest_polar_longitudinal_frequency_cm-1": 326, "lines": [{"frequency_cm-1": 21, "symmetry": "B (⊥ b)", "relative_intensity": 0, "raman_active": true, "kinetic_energy": "Te 52%, In 47%"}, {"frequency_cm-1": 36, "symmetry": "B (⊥ b)", "relative_intensity": 0, "raman_active": true, "kinetic_energy": "Te 61%, In 34%"}, {"frequency_cm-1": 41, "symmetry": "A (∥ b)", "relative_intensity": 0, "raman_active": true, "kinetic_energy": "In 69%, Te 31%"}, {"frequency_cm-1": 51, "symmetry": "A (∥ b)", "relative_intensity": 7, "raman_active": true, "kinetic_energy": "In 58%, Te 26%"}, {"frequency_cm-1": 62, "symmetry": "B (⊥ b)", "relative_intensity": 7, "raman_active": true, "kinetic_energy": "In 58%, Te 35%"}, {"frequency_cm-1": 62, "symmetry": "B (⊥ b)", "relative_intensity": 5, "raman_active": true, "kinetic_energy": "Te 53%, In 39%"}, {"frequency_cm-1": 72, "symmetry": "B (⊥ b)", "relative_intensity": 17, "raman_active": true, "kinetic_energy": "Te 52%, In 44%"}, {"frequency_cm-1": 72, "symmetry": "A (∥ b)", "relative_intensity": 3, "raman_active": true, "kinetic_energy": "Te 75%, In 22%"}, {"frequency_cm-1": 82, "symmetry": "B (⊥ b)", "relative_intensity": 1, "raman_active": true, "kinetic_energy": "Te 56%, In 28%"}, {"frequency_cm-1": 85, "symmetry": "A (∥ b)", "relative_intensity": 22, "raman_active": true, "kinetic_energy": "Te 76%, In 15%"}, {"frequency_cm-1": 93, "symmetry": "B (⊥ b)", "relative_intensity": 17, "raman_active": true, "kinetic_energy": "In 60%, Te 35%"}, {"frequency_cm-1": 97, "symmetry": "A (∥ b)", "relative_intensity": 3, "raman_active": true, "kinetic_energy": "Te 96%"}, {"frequency_cm-1": 98, "symmetry": "B (⊥ b)", "relative_intensity": 8, "raman_active": true, "kinetic_energy": "Te 56%, In 34%"}, {"frequency_cm-1": 103, "symmetry": "A (∥ b)", "relative_intensity": 0, "raman_active": true, "kinetic_energy": "Te 86%"}, {"frequency_cm-1": 138, "symmetry": "A (∥ b)", "relative_intensity": 0, "raman_active": true, "kinetic_energy": "Te 98%"}, {"frequency_cm-1": 172, "symmetry": "A (∥ b)", "relative_intensity": 20, "raman_active": true, "kinetic_energy": "Ga 60%, Te 40%", "motion": "stretches Ga–Te"}, {"frequency_cm-1": 182, "symmetry": "B (⊥ b)", "relative_intensity": 28, "raman_active": true, "kinetic_energy": "Ga 69%, Te 31%", "motion": "stretches Ga–Te"}, {"frequency_cm-1": 200, "symmetry": "B (⊥ b)", "relative_intensity": 46, "raman_active": true, "kinetic_energy": "Ga 73%, Te 27%", "motion": "stretches Ga–Te"}, {"frequency_cm-1": 263, "symmetry": "A (∥ b)", "relative_intensity": 33, "raman_active": true, "kinetic_energy": "Al 86%", "motion": "stretches Al–Te"}, {"frequency_cm-1": 287, "symmetry": "B (⊥ b)", "relative_intensity": 43, "raman_active": true, "kinetic_energy": "Al 88%", "motion": "stretches Al–Te"}, {"frequency_cm-1": 316, "symmetry": "B (⊥ b)", "relative_intensity": 100, "raman_active": true, "kinetic_energy": "Al 90%", "motion": "stretches Al–Te"}]}, "ground_state": {"method": "r²SCAN+rVV10", "program": "dft", "energy_above_hull_meV_per_atom": 118, "magnetic_order": "none"}, "notes_on_the_results": {"notes": ["The Born charges, as means over directions and each element's atoms, are 2.36 for In, 2.92 for Ga, 2.66 for Al and −2.57 for Te. A line's dipole needn't follow from the mean Born charges, since their principal values run from 2.27 to 4.13 for Ga, from 1.99 to 3.84 for Al and from −3.83 to −1.48 for Te.", "In this method a strain lowers the structure's energy, so it is mechanically unstable, and these values are for it undistorted."]}, "run_times": {"this_property": ["r²SCAN+rVV10 finite-difference Γ-point phonons with their ground state (8 atoms, 168 k-points): 89 s on 16 vCPUs (AMD EPYC).", "r²SCAN DFPT permittivity and Born charges with their ground state (8 atoms, 168 k-points, further k-points of its own for the field's response): 64 s on 16 vCPUs (AMD EPYC).", "Together these used 41 vCPU-minutes."]}}